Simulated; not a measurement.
{"formula": "Cs4Cl3F", "space_group": "Cmmm", "property": "electric field gradients and quadrupole couplings", "method": {"name": "r²SCAN+rVV10", "program": "dft", "known_error": "In our tests on 74 crystals, 83 quadrupole couplings of various elements lay typically 10% from the measured ones, and within 25% four times in five, though small ones can be far off."}, "notes": ["The gradients are for atoms at rest. Vzz is the tensor's principal value of largest size. A coupling is the size of eQVzz/h, for the isotope's tabulated quadrupole moment Q (Stone, IAEA, INDC(NDS)-0833, 2021). A site's number counts its element's sites in the structure's order.", "The remaining notes are on the crystal's structure and ground state.", "The gap of a halide in r²SCAN+rVV10 is typically 25 to 35% too narrow, by our tests."], "caution": "Some of these results are doubtful; see the notes after them.", "structure": {"cell": {"a": 9.477, "b": 13.373, "c": 4.729}, "sites": [["Cs", "4g", 0.2253, 0, 0], ["Cs", "4j", 0, 0.2299, 0.5], ["Cl", "2c", 0.5, 0, 0.5], ["Cl", "4e", 0.25, 0.25, 0], ["F", "2d", 0, 0, 0.5]], "relaxed_in": "r²SCAN+rVV10", "starting_structure": "a calculated one from the Alexandria database"}, "values": {"sites": {"Cs1": {"Vzz_1e21_V_per_m2": -2.43, "asymmetry": 0.36, "isotope": "133Cs", "quadrupole_coupling_size_MHz": 0.202, "highest_NQR_line_MHz": 0.043}, "Cs2": {"Vzz_1e21_V_per_m2": 1.58, "asymmetry": 0.54, "isotope": "133Cs", "quadrupole_coupling_size_MHz": 0.131, "highest_NQR_line_MHz": 0.027}, "Cl1": {"Vzz_1e21_V_per_m2": -0.58, "asymmetry": 0.31, "Vzz_axis": "along c", "isotope": "35Cl", "quadrupole_coupling_size_MHz": 1.14, "highest_NQR_line_MHz": 0.58}, "Cl2": {"Vzz_1e21_V_per_m2": -0.35, "asymmetry": 0.88, "Vzz_axis": "at 45° to its shortest bond (to Cs)", "isotope": "35Cl", "quadrupole_coupling_size_MHz": 0.695, "highest_NQR_line_MHz": 0.39}, "F": {"Vzz_1e21_V_per_m2": -0.35, "asymmetry": 0.97}}}, "ground_state": {"method": "r²SCAN+rVV10", "program": "dft", "energy_above_hull_meV_per_atom": 66, "magnetic_order": "none"}, "notes_on_the_results": {"notes": ["By Löwdin's projections, Cl1's p orbital along the axis of Vzz holds 1.84 electrons, and the two across it 1.84 each on average; Cl2's p orbital along the axis of Vzz holds 1.83 electrons, and the two across it 1.81 each on average. These counts move charge from anions to cations, so they compare only between sites with like neighbours, and to about 0.03 electron. In our tests an imbalance of under 0.2 electron followed the gradient poorly.", "Where the asymmetry is near 1, Vzz's sign and axis say little.", "The remaining notes are on the crystal's structure and ground state.", "Another structure of this formula, one from Alexandria in space group P2/c, lies 6 meV per atom below the crystal."]}, "run_times": {"this_property": ["r²SCAN+rVV10 single point with electric field gradients (8 atoms, 120 k-points): 22 s on 4 vCPUs (Intel Xeon).", "r²SCAN+rVV10 single point (8 atoms, 120 k-points): 29 s on 4 vCPUs (Intel Xeon).", "Together these used 3.4 vCPU-minutes."]}}